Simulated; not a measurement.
{"formula": "CaMnTi2O6", "space_group": "P4_2mc", "property": "band gap and magnetic moments under pressure", "method": {"name": "r²SCAN+U (U = 1.7 eV on Mn and 1.4 eV on Ti), from cells of slightly less and more volume with the shape and atoms relaxed, at 0 K", "program": "dft", "known_error": "In our tests of r²SCAN on nine mostly stiff crystals without moments, the gap's dE/d ln V was on average 1.0 eV from the measured one and its dE/dP 7 meV per GPa, though a soft crystal's error per GPa can be many times that, and those tests say nothing of a magnet's slopes."}, "notes": ["The remaining notes are on the crystal's structure and ground state.", "The measured crystal that matches it was made under high pressure, and may be only metastable at normal pressure.", "In our tests on oxides of divalent Mn or Ni, the gap in r²SCAN with a U was mostly too narrow, by up to 1.8 eV.", "r²SCAN+U can choose the wrong magnetic order, or give one to a crystal that really has none."], "values": {"gap_slope_with_pressure_meV_per_GPa": -36.5, "gap_slope_with_log_volume_eV": 6.73, "least_direct_gap_slope_with_log_volume_eV": 6.94, "log_moment_slope_with_log_volume": 0.08, "hydrostatic_bulk_modulus_GPa": 184}, "structure": {"cell": {"a": 7.526, "c": 7.628}, "sites": [["Ca", "2a", 0, 0, 0], ["Ca", "2b", 0.5, 0.5, 0.0525], ["Mn", "2c", 0, 0.5, 0.0225], ["Mn", "2c", 0, 0.5, 0.5809], ["Ti", "8f", 0.245, 0.2574, 0.285], ["O", "4d", 0.1943, 0, 0.7371], ["O", "4d", 0.2977, 0, 0.3314], ["O", "4e", 0.2093, 0.5, 0.2023], ["O", "4e", 0.3052, 0.5, 0.8063], ["O", "8f", 0.1975, 0.3026, 0.5208]], "relaxed_in": "r²SCAN+U (U = 1.7 eV on Mn and 1.4 eV on Ti)", "starting_structure": "a measured one from the Crystallography Open Database"}, "ground_state": {"method": "r²SCAN+U", "program": "dft", "energy_above_hull_meV_per_atom": 14, "band_gap_eV": 1.73, "magnetic_order": "antiferromagnetic"}, "notes_on_the_results": {"notes": ["With 2% less and more volume (steps of 0.02 in ln V), and the shape and atoms relaxed, in the same magnetic order, the pressure changes by +3.91 and −3.46 GPa, which is a bulk modulus of 184 GPa. Each 1% of volume changes a by 0.28% and c by 0.45%.", "The r²SCAN+U gap changes by −131 meV when squeezed and by +138 meV when stretched, so dE/d ln V is 6.73 eV and dE/dP is −36.5 meV per GPa.", "The least direct gap changes by −135 meV when squeezed and by +143 meV when stretched, so its dE/d ln V is 6.94 eV and its dE/dP is −37.7 meV per GPa.", "The integral of the spin density's size, which is 0.50 μB per atom, changes by −0.17% when squeezed and by +0.15% when stretched, so d ln m/d ln V is 0.08."]}, "run_times": {"this_property": ["r²SCAN+U relaxation in a fixed cell, 7 runs (40 atoms, 5×5×5 k-mesh, spin-polarised): from 1.9 min (2 steps) to 5.8 min (5 steps) on 16 vCPUs (AMD EPYC), summing to 24 min.", "r²SCAN+U single point with band energies, 3 runs (40 atoms, 5×5×5 k-mesh, bands at 32 k-points, spin-polarised): 1.7 to 1.9 min each on 16 vCPUs (AMD EPYC), summing to 5.3 min.", "Together these used 7.7 vCPU-hours."]}}